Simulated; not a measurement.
{"formula": "ScAgBi2", "space_group": "P4/nmm", "property": "optical response and colour of a metal", "method": {"name": "r²SCAN+rVV10", "program": "dft", "known_error": "In our tests on 21 metals, its reflectance near 633 nm missed the measured one by 4 percentage points in the median, but by 19 to 28 in copper, TiN and AuAl₂, and in an earlier test by 38 in VN."}, "notes": ["The spectrum is that of independent particles, without local fields or spin–orbit coupling. The free electrons' damping isn't calculated, but taken as 0.1 eV. The transitions between bands are smeared by 0.1 eV, and their lifetimes, which would smooth peaks and dips, are left out.", "A reflectance is a flat surface's at normal incidence, and the colour is that of its mirror reflection in daylight. They and ε are means over polarisations. The film is free-standing and has that mean ε, and the sunlight is AM1.5G. The sphere is far smaller than the wavelength, and a value for a range is a mean over photon energy.", "r²SCAN+rVV10 puts the filled d bands of Ag too high, so any transitions from them begin too low, in a true metal by some tenths of an eV.", "The lowest plasmon is taken as the first energy at which ε₁ rises through zero with an ε₂ under 2, or under 5 if that zero is sharp. The strongest peak of energy loss can lie far higher. Over 8 eV ε₁ often grazes zero, so the plasmon can be many eV wide, and another zero could have counted. Its energy hasn't been tested against measurement."], "structure": {"origin_choice": 2, "cell": {"a": 4.385, "c": 10.1}, "sites": [["Sc", "2c", 0.25, 0.25, 0.2588], ["Ag", "2a", 0.75, 0.25, 0], ["Bi", "2b", 0.75, 0.25, 0.5], ["Bi", "2c", 0.25, 0.25, 0.8045]], "relaxed_in": "r²SCAN+rVV10", "starting_structure": "a calculated one from the Alexandria database"}, "values": {"unscreened_plasma_energy_of_free_electrons_eV": 4.73, "least_unscreened_plasma_energy_over_polarisations_eV": 3.27, "polarisation_of_plasmon_and_onset": "across c", "lowest_plasmon_eV": 13.72, "interband_onset_eV": null, "reflectance_percent": {"450 nm": 57, "550 nm": 60, "633 nm": 59, "650 nm": 60}, "permittivity_at_633_nm": {"ε1": -3.8, "ε2": 24}, "interband_ε2": {"0.5 eV": 65, "0.75 eV": 27, "1 eV": 32, "1.25 eV": 35, "1.5 eV": 31, "2 eV": 23, "3 eV": 15, "5 eV": 7.9}, "plasmonic_quality_−ε1/ε2_at_633_nm": 0.16, "colour_CIELAB": {"L*": 82, "a*": -1, "b*": 1, "C*": 2}, "sunlight_absorbed_by_an_opaque_piece_percent": 37, "daylight_through_a_10_nm_film_percent": 19, "width_of_hyperbolic_range_eV": 0.0, "absorption_of_a_small_sphere_in_water_um2_per_um3": {"400 to 700 nm": 14, "700 to 1350 nm": 4.4}, "mean_interband_ε2_from_800_to_2500_nm": 34}, "ground_state": {"method": "r²SCAN+rVV10", "program": "dft", "energy_above_hull_meV_per_atom": 110, "magnetic_order": "none"}, "notes_on_the_results": {"notes": ["The free electrons' plasma energy is 4.73 eV (5.3 across c and 3.3 along c). The plasmon is given for light polarised across c, where the crystal conducts best. With the transitions between bands, the lowest plasmon lies at 13.72 eV, where that polarisation's ε₁ rises through zero and ε₂, with the free electrons' part, is 0.62.", "Up to 8 eV, the mean ε₂ of the transitions between bands has a local peak of 37 at 1.2 eV. For light polarised across c, the ε₂ of the transitions between bands is already over 1 at 0.3 eV, the lowest energy that is looked at, so no onset is given. A clear window, in which it stays under 1 just above the plasmon, is looked for only where the plasmon lies under 5 eV.", "At 633 nm, depending on the polarisation, it reflects 58% across c and 61% along c, a contrast of 3 points.", "The absorption of a small sphere of it in water has no strong, clear peak between 0.5 and 5 eV, but rises to 68 μm² per μm³ by 5 eV. The sphere's plasmon needs ε₁ near −3.5 and a small ε₂.", "From 0.53 eV to 1.39 eV, ε₁ is negative for one polarisation and positive for another, and that is the widest of several such stretches. But to count as hyperbolic it has to be larger in size than ε₂ in both, and no such range is 0.05 eV wide. Within that stretch it comes nearest at 0.76 eV, where ε is −44 + 32i across c and 24 + 32i along c."]}, "run_times": {"this_property": ["r²SCAN+rVV10 single point with independent-particle optics (8 atoms, 294 k-points, 147-point k-mesh for the optics, 127 bands, k·p interpolation between the k-points): 61 s on 4 vCPUs (AMD EPYC)."]}}